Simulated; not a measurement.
{"formula": "Rb2NiPd2S4", "space_group": "Fmmm", "property": "band gap", "method": {"name": "HSE06, without phonons or spin–orbit coupling, but for the values that name the coupling", "program": "dft", "known_error": "In our tests on eight compounds of Cr, Fe, Co or Ni without moments, HSE06's gap was always wider than the measured one, by 0.5 to 2.3 eV, about as much as it lay above plain r²SCAN's."}, "notes": ["HSE06's band edges were sought on its k-mesh, at points where the ground state's bands lie at or near their edges, and where its own levels pointed to a narrower gap. So a place that symmetry doesn't fix is usually taken from those bands, and is only rough.", "Coordinates of k are in the reciprocal axes of the conventional cell."], "values": {"band_gap_eV": 2.03, "gap_type": "indirect", "valence_top_at": "near k = (0.14, 1, 1)", "conduction_bottom_at": "near k = (0.41, 0.01, 1)", "least_direct_gap_eV": 2.25, "least_direct_gap_at": "near k = (0.41, 0.01, 1)", "band_gap_with_spin_orbit_eV": 2.03}, "structure": {"cell": {"a": 6.288, "b": 10.194, "c": 13.655}, "sites": [["Rb", "8i", 0, 0, 0.3406], ["Ni", "4a", 0, 0, 0], ["Pd", "8e", 0.25, 0.25, 0], ["S", "16m", 0, 0.1595, 0.1093]], "relaxed_in": "r²SCAN", "starting_structure": "a calculated one from the Open Quantum Materials Database"}, "ground_state": {"method": "r²SCAN", "program": "dft", "energy_above_hull_meV_per_atom": 0, "band_gap_eV": 1.19, "magnetic_order": "none"}, "notes_on_the_results": {"notes": ["Spin–orbit coupling doesn't change the gap in r²SCAN on this structure, and so is taken not to change HSE06's."]}, "run_times": {"this_property": ["HSE06 single point with band energies (9 atoms, 84 k-points, bands at 7 k-points): 14 s on 16 vCPUs (AMD EPYC).", "r²SCAN+SOC single point with band energies (9 atoms, 48 k-points, with a search for the band edges over many further k-points): 10 s on 16 vCPUs (AMD EPYC).", "Together these used 6.4 vCPU-minutes.", "Of these, the runs added for a study of the band edges with spin–orbit coupling (methods run: r²SCAN+SOC) used 2.7 vCPU-minutes.", "A calculation may also rest on runs that weren't added for it."]}}